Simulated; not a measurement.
{"formula": "ThMn2Si2", "space_group": "I4/mmm", "property": "altermagnetism and spin splitting", "method": {"name": "r²SCAN", "program": "dft", "known_error": "Its classing of a given order agreed with a second analysis for all 137 antiferromagnets in our tests, so it is as sure as the calculated order and structure."}, "notes": ["These values belong to the calculated collinear order, which may well not be the real one, and another order would have others.", "In the calculated order, spins are opposed in all of the Mn–Mn pairs at 2.87 Å and in none at 4.06 Å. The real crystal's pattern can be another.", "The values leave out spin–orbit coupling.", "The remaining notes are on the crystal's structure and ground state.", "r²SCAN can give a metal moments that are too large, or that the real one lacks, and can choose the wrong order.", "r²SCAN's large moments on Mn made several metals' volumes over 5% too large in our tests."], "caution": "The crystal's structure or ground state is in some doubt; see the notes after the results.", "values": {"is_altermagnet": false, "largest_spin_moment_within_a_sphere_μB": 3.36}, "measured": ["Measured: ordered moment 1.75 μB (tetragonal, for Mn)."], "structure": {"cell": {"a": 4.065, "c": 10.685}, "sites": [["Th", "2a", 0, 0, 0], ["Mn", "4d", 0, 0.5, 0.25], ["Si", "4e", 0, 0, 0.3836]], "relaxed_in": "r²SCAN", "starting_structure": "a measured one from the Crystallography Open Database"}, "ground_state": {"method": "r²SCAN", "program": "dft", "energy_above_hull_meV_per_atom": 0, "magnetic_order": "antiferromagnetic"}, "notes_on_the_results": {"notes": ["It isn't an altermagnet, since a translation takes one spin's atoms to the other's, which makes the two spins' bands the same at every k-point. None of the orders that were searched is one.", "The remaining notes are on the crystal's structure and ground state.", "Its volume ends 6% larger than in the measured structure from which it began, which is beyond the usual error."]}}